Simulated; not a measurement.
{"formula": "CsAgPdCl6", "space_group": "P312", "property": "spin–orbit splittings at the band edges", "method": {"name": "r²SCAN with spin–orbit coupling", "program": "dft", "known_error": "In our tests on 11 semiconductors with no atom heavier than tellurium, r²SCAN's split-off energies were typically 5% under the measured ones (in Carrier and Wei, arXiv:cond-mat/0403409), while its gaps are usually too narrow, and its spin splittings have had only one test against measurement (Sakano et al., arXiv:1205.3005)."}, "notes": ["The bands, and so the gap, were made self-consistent with spin–orbit coupling, with no atom moved.", "Coordinates of k are in the reciprocal axes of the conventional cell.", "The remaining notes are on the crystal's structure and ground state.", "r²SCAN+rVV10 puts Cu's and Ag's filled d levels too high, so such a compound's gap is typically 1 to 2 eV too narrow, and can close."], "values": {"r²SCAN_gap_without_the_coupling_eV": 0.75, "r²SCAN_gap_with_the_coupling_eV": 0.72, "valence_top_at": "near k = (0, 0, 0.08)", "conduction_bottom_at": "near k = (0.67, −0.33, 0.08)", "valence_spin_splitting_meV": 6, "valence_spin_splitting_coefficient_α_eV_Å": "under 0.05", "conduction_spin_splitting_meV": 1}, "structure": {"cell": {"a": 6.677, "c": 7.408}, "sites": [["Cs", "1a", 0, 0, 0], ["Ag", "1d", "1/3", "2/3", 0.5], ["Pd", "1f", "2/3", "1/3", 0.5], ["Cl", "6l", 0.3884, 0.0423, 0.682]], "relaxed_in": "r²SCAN+rVV10", "starting_structure": "a calculated one from the Alexandria database"}, "ground_state": {"method": "r²SCAN+rVV10", "program": "dft", "energy_above_hull_meV_per_atom": 93, "magnetic_order": "none"}, "notes_on_the_results": {"notes": ["Without the coupling, neither edge is a threefold level that lies clear of the other bands, so no split-off energy is given.", "Spins at the valence edge: the band's two branches lie 5.8 meV apart. The edge lies 0.071 Å⁻¹ from Γ, where time reversal makes them meet, and under 1 meV higher than the band there. Near Γ they have no splitting that is linear in k, or one with a coefficient under 0.05 eV Å. The fit gives about 0.043, which is too small to be resolved here.", "Spins at the conduction edge: the band's two branches lie within 1 meV of each other. The edge is a valley away from the k-points at which time reversal makes them meet, so it has no linear coefficient. Of such points the band comes nearest to the edge at L, 58 meV higher, near which its branches part by 2αk, with α of 0.05 eV Å along [0 1 −1] and next to nothing across it."]}, "run_times": {"this_property": ["r²SCAN single point, 2 runs (9 atoms): 12 s (48 k-points) and 24 s (150 k-points) on 4 vCPUs (Intel Xeon).", "r²SCAN single point with band energies, 3 runs (9 atoms, 96 k-points): from 22 s (bands at 16 k-points) to 40 s (bands at 66 k-points) on 4 vCPUs (Intel Xeon), summing to 99 s.", "r²SCAN+SOC single point with band energies (9 atoms, 4×4×4 k-mesh, with a search for the band edges over many further k-points): 26 s on 16 vCPUs (Intel Xeon).", "Together these used 16 vCPU-minutes."]}}